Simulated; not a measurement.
{"formula": "BaSrCu2S2F2", "space_group": "P4mm", "property": "band gap under pressure", "method": {"name": "r²SCAN, from cells of slightly less and more volume with the shape and atoms relaxed, at 0 K", "program": "dft", "known_error": "In our tests of r²SCAN on nine mostly stiff crystals without moments, the gap's dE/d ln V was on average 1.0 eV from the measured one and its dE/dP 7 meV per GPa, though a soft crystal's error per GPa can be many times that."}, "notes": ["The remaining notes are on the crystal's structure and ground state.", "r²SCAN puts Cu's and Ag's filled d levels too high, so such a compound's gap is typically 0.6 to 1.1 eV too narrow, and can close."], "caution": "Some of these results are doubtful; see the notes after them.", "values": {"gap_slope_with_pressure_meV_per_GPa": null, "gap_slope_with_log_volume_eV": null, "least_direct_gap_slope_with_log_volume_eV": null, "hydrostatic_bulk_modulus_GPa": 70.1}, "structure": {"cell": {"a": 4.012, "c": 8.879}, "sites": [["Ba", "1a", 0, 0, 0], ["Sr", "1b", 0.5, 0.5, 0.3485], ["Cu", "2c", 0.5, 0, 0.6664], ["S", "1a", 0, 0, 0.5169], ["S", "1b", 0.5, 0.5, 0.8195], ["F", "2c", 0.5, 0, 0.1887]], "relaxed_in": "r²SCAN", "starting_structure": "a calculated one from the Open Quantum Materials Database"}, "ground_state": {"method": "r²SCAN", "program": "dft", "energy_above_hull_meV_per_atom": 8, "band_gap_eV": 2.02, "magnetic_order": "none"}, "notes_on_the_results": {"notes": ["With 2% less and more volume (steps of 0.02 in ln V), and the shape and atoms relaxed, the pressure changes by +1.47 and −1.34 GPa, which is a bulk modulus of 70.1 GPa. Each 1% of volume changes a by 0.32% and c by 0.36%.", "The r²SCAN gap changes by −3 meV when squeezed and by −32 meV when stretched. Those make no single slope. The squeezed side alone gives a dE/d ln V of 0.14 eV and the stretched side −1.58, and neither counts as a result.", "The least direct gap changes by −3 meV when squeezed and by −32 meV when stretched. Those make no single slope. The squeezed side alone gives a dE/d ln V of 0.14 eV and the stretched side −1.58, and neither counts as a result."]}, "run_times": {"this_property": ["r²SCAN relaxation in a fixed cell, 5 runs (8 atoms, 294 k-points): from 20 s (2 steps) to 31 s (4 steps) on 4 vCPUs (AMD EPYC), summing to 2.1 min.", "r²SCAN single point with band energies, 3 runs (8 atoms, 64 k-points, bands at 24 k-points): 11 to 13 s each on 4 vCPUs (AMD EPYC), summing to 36 s.", "Together these used 11 vCPU-minutes."]}}